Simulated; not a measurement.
{"formula": "Ge3SiO8", "space_group": "P3_221", "property": "surface energy and band edges", "of": {"face": "(2 0 -2 1)", "terminations": ["O, with O at 0.51 Å beneath it as cut", "3 O, with O at 0.75 Å beneath it as cut"]}, "method": {"name": "r²SCAN on a slab", "program": "dft"}, "notes": ["The cut parts a slightly buckled plane of atoms, and a face that ends in the whole plane can have very different values.", "The cut breaks 5.0 Ge–O (1.73 to 1.75 Å) and 0.7 Si–O (1.63 Å) bonds per nm², for the two new faces together.", "The slab's two sides differ, so its energy and stress are their means, and any pair of numbers is in the order of the terminations.", "The slab is bare and stoichiometric. A learned potential (PET-OMat) chose its cut.", "The remaining notes are on the crystal's structure and ground state.", "The gap in r²SCAN is typically 20 to 30% too narrow, by our tests."], "caution": "Some of these results are doubtful; see the notes after them.", "structure": {"cell": {"a": 9.944, "c": 5.6}, "sites": [["Ge", "3a", 0.2703, 0, "2/3"], ["Ge", "6c", 0.2274, 0.73, 0.0142], ["Si", "3a", 0.7774, 0, "2/3"], ["O", "6c", 0.0523, 0.7101, 0.109], ["O", "6c", 0.0579, 0.1987, 0.0944], ["O", "6c", 0.1476, 0.4494, 0.4339], ["O", "6c", 0.1943, 0.5485, 0.9233]], "relaxed_in": "r²SCAN", "starting_structure": "an ordered model of a disordered alloy, made by putting other elements into a structure from the Materials Project or the Crystallography Open Database and relaxing it with the learned potential PET-OMat", "slab": {"atoms": 180, "thickness_A": 17.1, "surface_cell": {"a": 9.94, "b": 14.98, "gamma": 70.6}}}, "values": {"mean_surface_energy_J_per_m2": null, "ionisation_energy_eV": null, "electron_affinity_eV": null}, "ground_state": {"method": "r²SCAN", "program": "dft", "energy_above_hull_meV_per_atom": 51, "magnetic_order": "none"}, "notes_on_the_results": {"notes": ["As cut, the slab has an electric field inside, from a polar cut or from charge that passes between its sides, and it wasn't relaxed. Another termination of this face needn't have one. Such a field tilts a slab's levels, and makes its energy depend on its thickness. So its figures are unreliable, and none is given as a value."], "on_the_method": {"known_error": "None applies, since it gives no value."}}, "run_times": {"this_property": ["The learned potential PET-OMat, first guess at the structure, which DFT may not use (36 atoms): 11 s on 4 vCPUs (AMD EPYC).", "The learned potential PET-OMat, screening and relaxations of candidate slabs, 4 runs: from 2.5 min (at most 128 atoms, 1 face) to 14 min (at most 200 atoms, 5 faces) on 16 vCPUs, summing to 28 min.", "r²SCAN single point, 7 runs: from 24 s (108 atoms, 2 k-points, cell with vacuum) to 13 min (180 atoms, 24 k-points, cell with vacuum) on 16 vCPUs (AMD EPYC), summing to 24 min.", "r²SCAN single point, 5 runs: from 20 s (36 atoms, 36 k-points) to 2.8 min (36 atoms, 72 k-points) on 4 vCPUs, summing to 7.1 min.", "r²SCAN relaxation in a fixed cell, 4 runs (cell with vacuum): from 38 s (72 atoms, 4 k-points, 6 steps) to 2.8 min (180 atoms, 4 k-points, 8 steps) on 16 vCPUs (AMD EPYC), summing to 6.5 min.", "r²SCAN single point with band energies (180 atoms, 9 k-points, bands at 10 k-points, cell with vacuum): 5.8 min on 16 vCPUs (AMD EPYC).", "r²SCAN single point with band energies, 2 runs (36 atoms, bands at 1 k-point): 16 s (16 k-points) and 19 s (18 k-points) on 4 vCPUs (AMD EPYC).", "HSE06 single point with band energies (36 atoms, 16 k-points, bands at 1 k-point): 60 s on 16 vCPUs (AMD EPYC).", "HSE06 single point (108 atoms, 2 k-points, cell with vacuum): 69 min on 16 vCPUs (AMD EPYC).", "Together these used 36 vCPU-hours.", "These runs were for 4 cuts of its faces together."]}}